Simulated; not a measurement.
{"material": "amorphous Cu₅₇Y₄₃", "family": "amorphous metals", "design": {"base": "Cu", "second": "Y", "second_percent": 43, "third": null, "third_percent": 0, "fourth": null, "fourth_percent": 0}, "nominal_atomic_percent": {"Cu": 57.0, "Y": 43.0}, "method": "One cell of this glass, which learned potentials quenched from the melt and DFT then relaxed. One cell's values scatter about the glass's. So fast a quench leaves more disorder than a real glass has, and the composition may really crystallise or unmix. VASP then calculated the cells in r²SCAN at one k-point, without spin. A cell counts as relaxed if no force is over 0.15 eV/Å. For the moduli, our DFT code relaxed the atoms of this cell further, to a tolerance of 0.01 eV/Å, in r²SCAN at one k-point, at VASP's volume and with spin treated as in VASP. Atoms moved by up to 0.86 Å, so the moduli are of a slightly different structure from the other values'. Our DFT code then relaxed the atoms again under each of six strains, at ±1%. A cell gives no moduli if an atom then moves by over 0.15 Å. One k-point is coarse for a metal, so a finer mesh could move the moduli either way. The moduli are Voigt's averages, an upper bound. Neighbours are counted within the mean of their solid-angle shells, and their means are over the atoms. The mean bond length averages each kind of bond's median. The formation energy is from the elements' crystals and molecules, whose runs had their own cutoff and k-meshes, with no correction.", "check_against_measurements": {"summary": "Against measurements on amorphous metals, this method's mean error, and its root-mean-square error in a change, were: density 3% high and 9% (31 cases); Young's modulus 9% low and 17% (58 cases, and 2 with no value). Over amorphous materials of all sorts, they were 1% high and 2% for 50 bond lengths, and 1% high and 13% for 53 coordination numbers. No formation energy or thermal conductivity was compared. Magnetisations were compared almost only for alloys rich in Fe, Co and Ni. The spins start parallel, so a dilute alloy can keep a moment here and really be no ferromagnet, as Co₄₅Y₅₅ did, with 0.12 T. Moduli for which DFT relaxed the atoms under strain, as here, weren't compared with measurements. In those that were, a learned potential proposed how the atoms shift, which relaxes them less fully, and so gives stiffer values. So this record's method is probably further below measured moduli, on average, than that comparison shows.", "properties": {"density": {"bar": "missed, with an error in a change of 9%, against a bar of 5.5% and 80% for predicting no change", "least_change_taken_as_resolved": "10%"}, "Young's modulus": {"bar": "unchecked", "least_change_taken_as_resolved": "22%"}}}, "atoms_in_the_cell": {"Cu": 57, "Y": 43}, "density_g_per_cm3": 6.086, "youngs_modulus_gpa": 41.607, "mean_coordination": 11.58, "mean_bond_length_angstrom": 3.03, "formation_energy_ev_per_atom": -0.155, "bulk_modulus_gpa": 67.8, "shear_modulus_gpa": 14.884, "failures": [], "structure_from_the_learned_potential": {"cubic_cell_side_angstrom": 12.673, "positions_angstrom": {"Cu": [[5.905, 6.593, 7.417], [6.411, 3.276, 2.856], [9.774, 0.367, 10.094], [9.045, 8.625, 9.171], [3.597, 1.88, 12.224], [5.715, 5.914, 3.078], [2.298, 0.446, 2.763], [1.665, 1.313, 7.141], [3.927, 0.562, 7.979], [0.164, 7.985, 10.986], [8.033, 1.776, 1.094], [9.453, 8.401, 0.635], [2.825, 6.128, 7.863], [9.826, 5.996, 3.982], [10.981, 6.591, 1.791], [7.998, 0.377, 11.636], [6.49, 3.754, 9.859], [11.021, 4.589, 9.36], [5.968, 0.706, 0.322], [7.271, 5.525, 11.501], [11.151, 10.959, 1.345], [1.252, 12.354, 4.913], [6.416, 8.635, 8.549], [11.125, 4.028, 0.466], [2.803, 9.242, 5.046], [3.006, 9.007, 0.796], [10.618, 2.277, 8.811], [11.611, 11.821, 3.703], [0.336, 9.904, 9.067], [7.189, 8.235, 1.517], [9.56, 12.564, 2.652], [11.869, 8.692, 0.691], [1.256, 2.238, 3.944], [4.242, 1.811, 1.995], [2.797, 12.32, 10.102], [10.147, 0.067, 7.728], [3.027, 4.556, 12.212], [6.261, 11.315, 11.518], [2.879, 7.457, 2.883], [7.514, 10.119, 3.905], [6.735, 2.186, 5.217], [1.63, 8.233, 6.96], [7.508, 7.594, 3.791], [12.156, 2.825, 10.888], [10.695, 7.405, 5.69], [4.061, 8.372, 7.713], [1.19, 0.63, 11.7], [0.086, 3.094, 8.304], [6.132, 0.496, 6.954], [2.671, 7.561, 11.482], [4.976, 3.907, 4.693], [11.879, 1.385, 2.794], [10.518, 10.48, 8.408], [3.551, 11.45, 4.135], [2.006, 8.078, 9.268], [5.361, 9.577, 0.25], [0.484, 12.446, 1.262]], "Y": [[8.785, 12.094, 5.39], [5.748, 3.5, 0.081], [4.989, 3.687, 7.456], [5.501, 10.54, 6.194], [12.525, 0.129, 9.225], [2.38, 11.026, 7.324], [11.838, 1.353, 5.784], [7.316, 8.34, 11.302], [8.263, 5.793, 8.82], [8.309, 5.495, 1.593], [8.334, 8.521, 6.432], [1.662, 4.094, 6.216], [1.096, 10.401, 11.848], [0.547, 7.205, 4.593], [1.027, 5.378, 10.12], [4.733, 6.783, 0.633], [8.2, 2.197, 7.609], [9.211, 2.56, 3.513], [3.65, 11.944, 0.551], [3.157, 4.407, 2.79], [7.438, 5.113, 5.207], [4.091, 6.717, 5.358], [1.23, 10.187, 2.831], [11.63, 7.6, 8.342], [10.78, 0.889, 0.149], [5.024, 9.26, 3.022], [12.036, 4.325, 3.235], [10.73, 4.606, 6.521], [2.486, 2.481, 9.722], [4.229, 9.825, 10.179], [3.793, 1.331, 5.165], [9.021, 3.147, 11.135], [10.157, 8.982, 3.275], [1.096, 2.695, 0.737], [1.034, 6.551, 0.859], [10.534, 10.15, 11.16], [4.644, 6.029, 9.99], [6.354, 0.286, 3.157], [5.595, 1.003, 10.091], [7.987, 10.951, 0.993], [10.508, 6.43, 11.588], [7.794, 11.262, 8.963], [12.021, 10.266, 6.103]]}}, "structure_relaxed_by_dft": {"cubic_cell_side_angstrom": 12.665, "positions_angstrom": {"Cu": [[5.923, 6.626, 7.427], [6.334, 3.312, 2.928], [9.831, 0.184, 10.043], [8.996, 8.64, 9.177], [3.597, 2.012, 12.242], [5.714, 5.818, 3.086], [2.499, 0.361, 2.779], [1.656, 1.323, 7.119], [3.91, 0.583, 7.925], [0.193, 7.933, 11.025], [8.169, 1.603, 1.025], [9.463, 8.289, 0.661], [2.874, 6.137, 7.825], [9.903, 5.801, 3.986], [11.081, 6.669, 1.967], [7.985, 0.365, 11.5], [6.504, 3.753, 9.863], [11.022, 4.537, 9.368], [6.009, 0.725, 0.269], [7.32, 5.468, 11.533], [11.224, 10.891, 1.35], [1.234, 12.333, 4.848], [6.43, 8.603, 8.641], [10.721, 3.548, 0.854], [2.705, 9.218, 5.015], [3.04, 9.07, 0.642], [10.582, 2.217, 8.777], [11.692, 11.887, 3.615], [0.346, 9.857, 9.045], [7.237, 8.427, 1.663], [9.593, 12.559, 2.653], [11.887, 8.642, 0.714], [1.255, 2.159, 3.809], [4.255, 1.844, 1.961], [2.775, 12.3, 10.036], [10.139, 0.07, 7.642], [3.034, 4.606, 12.182], [6.222, 11.321, 11.463], [2.856, 7.551, 2.894], [7.479, 10.185, 3.874], [6.734, 2.241, 5.202], [1.558, 8.264, 6.958], [7.18, 7.69, 3.93], [12.163, 2.713, 10.793], [10.57, 7.28, 5.699], [4.032, 8.357, 7.746], [1.229, 0.66, 11.675], [0.094, 3.017, 8.28], [6.1, 0.519, 6.897], [2.69, 7.45, 11.435], [4.941, 3.994, 4.756], [11.759, 1.511, 2.658], [10.553, 10.523, 8.464], [3.512, 11.432, 4.364], [2.006, 8.055, 9.245], [5.431, 9.635, 0.284], [0.584, 12.551, 1.36]], "Y": [[8.72, 12.202, 5.346], [5.829, 3.513, 0.147], [4.928, 3.783, 7.452], [5.515, 10.515, 6.246], [12.541, 0.106, 9.17], [2.376, 11.0, 7.313], [11.864, 1.318, 5.703], [7.344, 8.262, 11.379], [8.342, 5.796, 8.876], [8.283, 5.673, 1.664], [8.35, 8.594, 6.476], [1.639, 4.129, 6.207], [1.017, 10.455, 11.826], [0.469, 7.284, 4.593], [1.082, 5.385, 10.028], [4.76, 6.81, 0.666], [8.097, 2.215, 7.671], [9.206, 2.672, 3.359], [3.641, 12.017, 0.397], [3.133, 4.364, 2.802], [7.486, 5.19, 5.303], [4.158, 6.808, 5.301], [1.259, 10.178, 2.769], [11.567, 7.584, 8.32], [10.875, 0.697, 12.664], [4.936, 9.408, 2.996], [12.147, 4.359, 3.29], [10.68, 4.456, 6.563], [2.499, 2.519, 9.678], [4.159, 9.722, 10.243], [3.802, 1.402, 5.136], [9.06, 3.051, 11.123], [10.034, 8.965, 3.283], [0.968, 2.814, 0.625], [1.135, 6.583, 0.877], [10.517, 9.963, 11.147], [4.679, 6.013, 9.984], [6.31, 0.336, 3.089], [5.518, 1.057, 10.091], [8.049, 11.026, 0.918], [10.654, 6.196, 11.749], [7.756, 11.257, 8.958], [11.953, 10.285, 6.06]]}}, "run_times": ["tight r²SCAN relaxation in our DFT code, 6 runs (100 atoms): 40 to 93 s each on 16 vCPUs (AMD EPYC, Intel Xeon).", "r²SCAN relaxations in our DFT code at a strain of each sign, 21 runs (100 atoms): 73 to 276 s each on 16 vCPUs (AMD EPYC, Intel Xeon)."]}